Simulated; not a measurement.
{"material": "Pnma LaYO₃(100) on P-6m2 WC(10-10)", "what": "A dielectric film's permittivity, and the inverse capacitance of its ideal interface, calculated in r²SCAN+rVV10", "check_against_measurements": "The interface capacitance from this method failed its check against measurements, so it is only an ideal, abrupt interface's and shouldn't be taken for a real device's. On six measured capacitors it did worse than guessing, being about 60 m²/F too low for two of amorphous Al₂O₃, for which sapphire stood in, and from 7 too low to 9 too high for the others. The permittivities were far better than guessing, but also missed the bars that were set beforehand: the static one through a few crystals with soft modes, and the electronic one narrowly.", "cell": {"method": "Both lattices are from r²SCAN+rVV10 in VASP, and the electrode is strained to fit the film. This is the pair's smallest fit, whose faces needn't be those that would grow. The learned potential PET-MAD, with D3's dispersion, relaxed 32 placings and chose the endings and how the two lie. r²SCAN+rVV10 in our DFT code then relaxed the stack to 0.01 eV/Å, within any symmetry that it nearly had, and with the electrode's last 3 Å held where that potential left it. The DFT runs have no spin. It wasn't searched for unstable modes, and nothing tests whether the two would react.", "film": {"bulk_lattice_lengths_A": [6.075, 8.487, 5.868], "atoms": 80, "thickness_between_outer_atoms_A": 23.1, "plane_at_the_interface_before_relaxing": "2 O"}, "electrode": {"bulk_lattice_lengths_A": [2.905, 2.905, 2.833], "atoms": 48, "thickness_between_outer_atoms_A": 8.2, "plane_at_the_interface_before_relaxing": "6 C", "strain_in_the_plane": "+1.0% and −0.1%"}, "shortest_distance_across": "1.43 Å, from the electrode's C to the film's O"}, "definitions": "The permittivity is along the film's normal. For a film of thickness t, 1/C per area is t/(ε ε₀) plus this one interface's inverse capacitance, and a capacitor's other interface adds its own. t counts from where the film would begin if all its atoms had the density of its middle, and each Å by which that plane is moved into the film adds 11.29/ε m²/F. A negative value only means that the film acts thinner than t. The added oxide thickness is the same quantity in Å of SiO₂. The electrode's imperfect screening is included. A small part of that, the Fermi level's rise within its bands, was worked out from its levels outside the program. Here t counts from 0.93 Å above the electrode's highest atom. Our DFT code's own output counts t from the input's dielectric_boundary, midway between the two sides, and lacks that small part, so it prints another value.", "with_relaxed_ions": {"method": "r²SCAN+rVV10, on 5×3 k-points with 0.15 eV of Gaussian smearing. A charged sheet over the film draws in 3×10¹² electrons per cm², and the values come from a straight line through the potential's change in the film. The ions relax in its field, at 0 K, with the film free along its normal and in shear but clamped in its plane. Constant forces cancel those that the first relaxation left.", "program": "Our DFT code (PAW, 500 eV)", "known_error": "The permittivity was a median of 4% from measurements at room temperature, on 39 crystals, but four of the five measured above 30 came out 18 to 110% too high. The inverse capacitance failed its check, and in trials on about 40 stacks a thicker film, a tighter relaxation or an electrode's finer k-mesh moved it by up to 0.8 m²/F, but for one that then fell into another structure.", "warnings": ["Some of these results are doubtful; see the notes after them."], "errors_from_the_lines_bend_and_any_leak_alone": {"permittivity": 3.0, "inverse_capacitance_m2_per_F": 0.5}, "static_permittivity": 28.4, "inverse_interface_capacitance_m2_per_F": 0.8, "added_oxide_thickness_A": 0.3, "notes_on_the_results": {"warnings": ["The gate stack's results may be inaccurate because the permittivity varies by 11.3% near the middle of the film. Use a thicker film of one material."]}}, "with_frozen_ions": {"method": "r²SCAN+rVV10, on 5×3 k-points with 0.15 eV of Gaussian smearing. A charged sheet over the film draws in 3×10¹² electrons per cm², and the values come from a straight line through the potential's change in the film. The ions are frozen.", "program": "Our DFT code (PAW, 500 eV)", "known_error": "The permittivity was 5% too high on average, against 36 measured crystals. This inverse capacitance wasn't compared with measurements. A k-mesh twice as fine moved it by up to 0.3 m²/F on ten electrodes. VASP repeated it within 0.5 on five of the six stacks that had a value in both codes.", "errors_from_the_lines_bend_and_any_leak_alone": {"permittivity": 0.02, "inverse_capacitance_m2_per_F": 0.2}, "electronic_permittivity": 4.32, "inverse_interface_capacitance_m2_per_F": 0.7, "added_oxide_thickness_A": 0.2}, "bulk_crystal": {"method": "The dielectric response of the film's bulk crystal in r²SCAN+rVV10, along the film's normal, at 0 K and in a fixed cell", "program": "our DFT code", "known_error": "Against measurements, the electronic value was 5% too high on average (41 crystals). The static one was a median of 5% off (43), but up to 60% too high where a mode is soft, and over three times too high in rutile.", "warnings": ["Some of these results are doubtful; see the notes after them."], "pressure_at_this_lattice_GPa": 0.1, "static_permittivity": 27.6, "electronic_permittivity": 4.32, "notes_on_the_results": {"warnings": ["The static dielectric tensor may be off by 0.3% because a polar mode is soft. Rerun with .accuracy('high') and without any SCF tolerance, then compare the two tensors."]}}, "structure": {"about": "As relaxed above. The first 80 atoms are the film's.", "cell_in_the_plane_A": [[5.868, 0.0], [0.0, 8.487]], "symbols": "O O O La Y Y La O O O O O O La Y Y La O O O O O O La Y Y La O O O O O O La Y Y La O O O O O O La Y Y La O O O O O O La Y Y La O O O O O O La Y Y La O O O O O O La Y Y La O O O W C W C W C W C W C W C W C W C W C W C W C W C W C W C W C W C W C W C W C W C W C W C W C W C", "positions_A": "5.04 4.10 38.71; 5.04 0.15 38.71; 2.21 2.12 38.29; 5.73 6.37 38.04; 3.02 0.11 37.88; 3.02 4.14 37.88; -0.02 2.12 37.77; 3.46 6.37 37.71; 1.20 4.86 36.70; 1.20 7.88 36.70; 3.93 3.71 36.01; 3.93 0.54 36.01; 0.70 2.12 35.32; 2.72 6.37 35.24; -0.05 0.02 34.92; -0.05 4.23 34.92; 2.95 2.12 34.56; 5.07 6.37 34.71; 1.70 4.84 33.68; 1.70 7.89 33.68; 4.68 3.67 33.05; 4.68 0.58 33.05; 2.11 2.12 32.22; 0.05 6.37 32.21; 2.87 -0.01 31.86; 2.87 4.26 31.86; 5.71 2.12 31.56; 3.65 6.37 31.52; 1.07 4.85 30.68; 1.07 7.89 30.68; 4.00 3.66 30.01; 4.00 0.59 30.01; 0.70 2.12 29.19; 2.77 6.37 29.14; -0.06 0.00 28.83; -0.06 4.25 28.83; 2.97 2.12 28.51; 5.04 6.37 28.46; 1.75 4.83 27.65; 1.75 7.91 27.65; 4.67 3.66 26.97; 4.67 0.59 26.97; 2.11 2.12 26.12; 0.03 6.37 26.09; 2.87 0.00 25.79; 2.87 4.25 25.79; 5.70 2.12 25.47; 3.63 6.37 25.40; 1.05 4.82 24.62; 1.05 7.92 24.62; 4.01 3.66 23.93; 4.01 0.59 23.93; 0.67 2.12 23.09; 2.81 6.37 23.05; -0.06 -0.03 22.73; -0.06 4.28 22.73; 2.91 2.12 22.52; 5.07 6.37 22.31; 1.85 4.70 21.69; 1.85 8.03 21.69; 4.75 3.72 20.82; 4.75 0.53 20.82; 2.15 2.12 20.01; -0.09 6.37 19.73; 2.85 0.03 19.80; 2.85 4.22 19.80; 5.71 2.12 19.40; 3.47 6.37 19.50; 1.13 4.75 18.46; 1.13 7.99 18.46; 3.99 3.74 17.85; 3.99 0.51 17.85; 0.52 2.12 17.11; 2.84 6.37 17.18; 5.73 8.43 16.62; 5.73 4.30 16.62; 2.74 2.12 16.68; 5.13 6.37 17.15; 1.97 4.68 15.64; 1.97 8.05 15.64; 2.15 0.71 6.00; 0.68 2.12 6.72; 0.69 0.71 8.42; 2.16 2.12 9.25; 2.15 0.71 10.92; 0.68 2.12 11.75; 0.69 0.74 13.41; 2.16 2.12 14.09; 5.08 0.71 6.00; 3.62 2.12 6.72; 3.62 0.71 8.42; 5.09 2.12 9.25; 5.09 0.71 10.93; 3.62 2.12 11.75; 3.65 0.73 13.42; 5.07 2.12 14.18; 2.15 3.54 6.00; 0.68 4.95 6.72; 0.69 3.54 8.42; 2.16 4.96 9.26; 2.15 3.54 10.92; 0.69 4.95 11.77; 0.69 3.51 13.41; 2.15 4.92 14.23; 5.08 3.54 6.00; 3.62 4.95 6.72; 3.62 3.54 8.42; 5.09 4.96 9.26; 5.09 3.54 10.93; 3.62 4.95 11.77; 3.65 3.52 13.42; 5.10 4.94 14.17; 2.15 6.37 6.00; 0.68 7.78 6.72; 0.69 6.37 8.42; 2.16 7.78 9.26; 2.16 6.37 10.94; 0.69 7.78 11.77; 0.66 6.37 13.44; 2.15 7.81 14.23; 5.08 6.37 6.00; 3.62 7.78 6.72; 3.62 6.37 8.42; 5.09 7.78 9.26; 5.09 6.37 10.95; 3.62 7.78 11.77; 3.66 6.37 13.46; 5.10 7.79 14.17"}, "run_times": ["structure search with the learned potential PET-MAD and D3 (128 atoms): 182 s on 16 vCPUs (AMD EPYC).", "r²SCAN+rVV10 relaxation of the stack in our DFT code (128 atoms): 504 s on 16 vCPUs (AMD EPYC).", "r²SCAN+rVV10 gating of the stack with frozen ions in our DFT code (128 atoms): 608 s on 16 vCPUs (AMD EPYC).", "r²SCAN+rVV10 gating of the stack with relaxed ions in our DFT code (128 atoms): 1,339 s on 32 vCPUs (AMD EPYC).", "r²SCAN+rVV10 dielectric response of the bulk crystal in our DFT code (20 atoms): 136 s on 16 vCPUs (AMD EPYC)."]}